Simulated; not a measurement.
{"formula": "LaMg2Au4Zn", "space_group": "R-3m", "property": "electric field gradients and quadrupole couplings", "method": {"name": "r²SCAN", "program": "dft", "known_error": "These runs use's own PAW data, which differ from the ground state's."}, "notes": ["The gradients are for atoms at rest. Vzz is the tensor's principal value of largest size. A coupling is the size of eQVzz/h, for the isotope's tabulated quadrupole moment Q (Stone, IAEA, INDC(NDS)-0833, 2021). A site's number counts its element's sites in the structure's order.", "Spin–orbit coupling is left out, which can move the gradients at and beside Au. In our tests it moved some heavy elements' by next to nothing, and Bi's in Bi₂Se₃ by over half."], "caution": "Some of these results are doubtful; see the notes after them.", "structure": {"cell": {"a": 4.528, "c": 27.216}, "sites": [["La", "3a", 0, 0, 0], ["Mg", "6c", 0, 0, 0.2351], ["Au", "6c", 0, 0, 0.1315], ["Au", "6c", 0, 0, 0.4004], ["Zn", "3b", 0, 0, 0.5]], "relaxed_in": "r²SCAN", "starting_structure": "a calculated one from the Alexandria database"}, "values": {"sites": {"La": {"Vzz_1e21_V_per_m2": -0.48, "asymmetry": 0.0, "isotope": "139La", "quadrupole_coupling_size_MHz": 2.41, "highest_NQR_line_MHz": 0.515}, "Mg": {"Vzz_1e21_V_per_m2": 1.05, "asymmetry": 0.0, "isotope": "25Mg", "quadrupole_coupling_size_MHz": 5.06, "highest_NQR_line_MHz": 1.52}, "Au1": {"Vzz_1e21_V_per_m2": 4.96, "asymmetry": 0.0, "Vzz_axis": "along c (towards a neighbouring Mg)", "isotope": "197Au", "quadrupole_coupling_size_MHz": 65.6, "highest_NQR_line_MHz": 32.8}, "Au2": {"Vzz_1e21_V_per_m2": -3.28, "asymmetry": 0.0, "Vzz_axis": "along c (towards a neighbouring Zn)", "isotope": "197Au", "quadrupole_coupling_size_MHz": 43.4, "highest_NQR_line_MHz": 21.7}, "Zn": {"Vzz_1e21_V_per_m2": 1.13, "asymmetry": 0.0, "isotope": "67Zn", "quadrupole_coupling_size_MHz": 3.33, "highest_NQR_line_MHz": 1.0}}}, "ground_state": {"method": "r²SCAN", "program": "dft", "energy_above_hull_meV_per_atom": 72, "magnetic_order": "none"}, "notes_on_the_results": {"notes": ["By Löwdin's projections in the DFT code, Au1's d orbitals hold 9.80 electrons, and dxy + dx²−y² − (dxz + dyz)/2 − dz² is 0.00, with z along the axis of Vzz; Au2's d orbitals hold 9.71 electrons, and dxy + dx²−y² − (dxz + dyz)/2 − dz² is 0.00, with z along the axis of Vzz. These counts move charge from anions to cations, so they compare only between sites with like neighbours, and to about 0.03 electron. A positive imbalance makes Vzz more positive, but uneven p orbitals, which aren't counted, often outweigh it.", "The gradient at Au1 and Au2 is less sure than the known error says. Those of linear gold(I) were 11 to 38% too small, and those of square-planar gold(III) up to 1.9 mm/s off, most of all where the measured one is near zero.", "At La, Mg and Zn, a coarser mesh of k-points may change the gradient by up to a quarter, or by 0.04 × 10²¹ V/m² where it is small."]}, "run_times": {"this_property": ["r²SCAN single point with electric field gradients (8 atoms, 2,700 k-points): 3.0 min on 4 vCPUs (Intel Xeon).", "r²SCAN single point with electric field gradients on a coarser k-mesh as a check (8 atoms, 1,372 k-points): 65 s on 4 vCPUs (Intel Xeon).", "r²SCAN single point (8 atoms, 578 k-points): 28 s on 4 vCPUs (AMD EPYC).", "Together these used 18 vCPU-minutes."]}}